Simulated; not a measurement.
{"formula": "YGeSe", "space_group": "P4/nmm", "property": "relaxed structure and formation energy", "method": {"name": "r²SCAN", "program": "dft", "known_error": "On compounds other than oxides and halides in our tests, it missed measured formation enthalpies by 0.06 eV per atom and volumes by 1.6% on average. Its competing phases and elements may have used any of our builds. Put on one zero, their energies agreed within 0.13 meV per atom in nine of ten, but about one magnetic run in fifty ended in another state."}, "notes": ["A learned potential took the relaxation's first steps, and DFT finished it. No distortion of lower symmetry was looked for, except any that an order of spins or orbitals brings, so the crystal may be unstable against one.", "The hull is built from a list of measured and predicted phases of these elements, in the same method. Most of those were relaxed by a learned potential and then loosely by DFT, which in a few left the potential's cell as it was.", "In our tests the cohesive energies of 22 transition metals missed by 0.4 eV per atom on average, and a compound carries its elements' errors in proportion.", "The states at the Fermi level are averaged over about 0.1 eV.", "The formation energy is relative to hcp Y (ferromagnetic in r²SCAN, unlike the real metal; the moments lower that metal by about 40 meV per Y atom), diamond Ge and trigonal Se.", "Our list of phases has no other structure of this formula, so none was compared."], "structure": {"origin_choice": 2, "cell": {"a": 3.855, "c": 9.114}, "sites": [["Y", "2c", 0.25, 0.25, 0.2829], ["Ge", "2a", 0.75, 0.25, 0], ["Se", "2c", 0.25, 0.25, 0.6222]], "relaxed_in": "r²SCAN", "before_relaxation": {"source": "a calculated one from the Alexandria database", "space_group": "P4/nmm", "origin_choice": 2, "cell": {"a": 3.882, "c": 9.099}, "sites": [["Y", "2c", 0.25, 0.25, 0.2827], ["Ge", "2a", 0.75, 0.25, 0], ["Se", "2c", 0.25, 0.25, 0.6219]]}}, "values": {"formation_energy_eV_per_atom": -1.365, "energy_above_hull_meV_per_atom": 109, "cohesive_energy_eV_per_atom": 4.87, "band_gap_eV": 0.0, "states_at_fermi_level_per_eV_per_atom": 0.3, "unenhanced_sommerfeld_coefficient_mJ_per_K2_per_mol_of_atoms": 0.7, "density_g_per_cm3": 5.9, "volume_Å3_per_atom": 22.57, "magnetic_order": "none", "dimensions_of_bonding": 3, "is_polar": false, "nearest_neighbours_Å": {"Ge–Ge": 2.73, "Y–Se": 2.86}, "neighbours": {"Y": "5 Se (4 at 2.86 and 1 at 3.09 Å) and 4 Ge at 3.22 Å", "Ge": "4 Ge at 2.73 Å and 4 Y at 3.22 Å", "Se": "5 Y (4 at 2.86 and 1 at 3.09 Å) [SeY₅ square pyramid]"}, "shortest_distances_of_other_pairs_Å": {"Y–Y": 3.85}, "lowest_mixture_of_other_formulas": [{"formula": "Y5GeSe5", "space_group": "C2/m", "share_of_atoms": 0.733, "formation_energy_eV_per_atom": -2.011, "structure_is_from": "Alexandria"}, {"formula": "Ge", "share_of_atoms": 0.267}], "energy_above_that_mixture_meV_per_atom": 109}, "notes_on_the_results": {"notes": ["Through its 5 Se, Y shares edges with 8 Y, and corners with 4 Y (Y–Se–Y 145°). That count leaves out Ge.", "No lower state came from starting with parallel or opposed spins. The first, coarse run had moments, which died in the relaxation."]}, "run_times": {"relaxation_and_ground_state": ["The learned potential PET-MAD, first guess at the structure, which DFT may not use (6 atoms): 9 s on 4 vCPUs (Intel Xeon).", "r²SCAN single point, 9 runs: from 7 s (6 atoms, 256 k-points, light settings) to 25 s (12 atoms, 128 k-points, spin-polarised, light settings) on 4 vCPUs (AMD EPYC), summing to 1.8 min.", "r²SCAN single point (12 atoms, 128 k-points, spin-polarised, light settings): 7 s on 16 vCPUs (AMD EPYC).", "r²SCAN relaxation, 2 runs (6 atoms, 5 steps): 8 s (648 k-points) and 9 s (294 k-points, spin-polarised) on 16 vCPUs (AMD EPYC).", "r²SCAN single point with band energies (6 atoms, 294 k-points, bands at 160 k-points): 13 s on 4 vCPUs (AMD EPYC).", "Together these used 15 vCPU-minutes."]}}